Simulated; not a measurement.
{"material": "amorphous HfMgO₃ on 4H-SiC", "family": "amorphous insulators on GaN and silicon carbide", "design": {"channel": "4H-SiC", "host": "Hf", "guest": "Mg", "share": 0.5, "nitrogen": 0}, "what": "one periodic stack of amorphous HfMgO₃ and 4H-SiC(0001), with two interfaces", "formula": "Hf21Mg21C120H24O75Si120", "method": "Quenched from the melt with the learned potential PET-MAD, and partly relaxed in r²SCAN with the channel's inner planes held. The barriers use this stack's line-up, HSE06 edges for the channel, and dielectric-dependent PBE0 edges for the vibrating glass. The channel is two mirrored halves, whose backs are capped with hydrogen and face each other across a gap.", "check_against_measurements": {"summary": "Barriers for holes were compared with 18 photoemission values from three groups, mostly of simple oxides on GaN. A change of insulator within one group's values was 0.63 eV off, against 1.03 eV for predicting no change, but among the metal oxides alone it was hardly better than predicting no change. Barriers for electrons failed the same check (1.6 eV off, no better than no change), and oxynitrides, the interface's own dipole and the other properties are unchecked.", "properties": {"barrier for holes": {"bar": "missed, with an error in a change of 0.63 eV, where 0.5 was allowed and predicting no change gives 1.03", "least_change_taken_as_resolved": "0.65 eV"}}, "failed": {"barrier for electrons": "an error in a change of 1.63 eV, against a bar of 0.50 and 1.60 for predicting no change"}}, "known_limit": "Against 12 measured cases on GaN and SiC, ten of this method's conduction edges were within about 0.8 eV, as often high as low. MgO's was about 3 eV too low, and that of an oxide of Al and Ti 1.5 eV too high. So a change in the barrier for electrons between insulators was no better than predicting none.", "caveats": ["By our own rule, a cell is partly crystallised if its cations' strongest Bragg peak is over half a perfect crystal's. Glassy ones have 0.15 to 0.4 of it, and some lie between.", "The hybrid's gaps of these glasses can miss those of real films by about 2 eV either way. Silica's is 9.9 eV against a measured 8.9 (Afanas'ev and Stesmans, 2000), and MgO's barriers on GaN are 2.3 eV for holes and 0.1 for electrons, against a measured 1.2 and 2.8 (Supardan and colleagues, 2019)."], "against_photoemission": "This very pair wasn't compared. In the check's Al₂Hf₂O₇ on 4H-SiC, the insulator's conduction edge over the channel's valence edge is 0.24 eV below one group's measured value, and the barrier for holes is 1.01 eV above one group's measured value. In the check's HfO₂ on 4H-SiC, the insulator's conduction edge over the channel's valence edge is 0.23 eV above one group's measured value, and the barrier for holes is 0.57 eV above one group's measured value. This design may miss by another amount.", "quench_ps": 13.8, "partly_crystallised": false, "strongest_bragg_peak_of_the_cations": 0.327, "barriers_ev": {"electrons": 0.681, "holes": 2.348}, "r2scan_gap_at_one_k_point_ev": 2.392, "largest_force_left_ev_angstrom": 0.057, "structure_from_learned_potential": {"lattice_angstrom": [[9.228, 5.328, 0.0], [-9.228, 5.328, 0.0], [0.0, 0.0, 45.602]], "sites_fractional": [["Si", 0.0021, 0.5098, 0.5997], ["Si", 0.17, 0.8403, 0.6012], ["Si", 0.001, 0.0063, 0.6024], ["Si", 0.1699, 0.3443, 0.6021], ["Si", 0.335, 0.6764, 0.6005], ["Si", 0.33, 0.1714, 0.6021], ["Si", 0.4998, 0.5114, 0.603], ["Si", 0.6724, 0.8454, 0.6025], ["Si", 0.5013, 0.0107, 0.6018], ["Si", 0.6661, 0.3412, 0.6005], ["Si", 0.8321, 0.6715, 0.6012], ["Si", 0.8367, 0.1775, 0.5999], ["C", 0.1692, 0.6746, 0.5866], ["C", 0.3347, 0.0073, 0.5872], ["C", 0.1654, 0.1732, 0.5884], ["C", 0.3348, 0.5087, 0.5872], ["C", 0.5042, 0.843, 0.5884], ["C", 0.4978, 0.3408, 0.5886], ["C", 0.6671, 0.6756, 0.5883], ["C", 0.8366, 0.0082, 0.5879], ["C", 0.668, 0.1739, 0.5871], ["C", 0.8329, 0.5061, 0.5867], ["C", 0.001, 0.8395, 0.5882], ["C", 0.0031, 0.3416, 0.587], ["Si", 0.1672, 0.668, 0.5455], ["Si", 0.3337, 0.0013, 0.546], ["Si", 0.1663, 0.1676, 0.5464], ["Si", 0.3336, 0.5012, 0.546], ["Si", 0.501, 0.8349, 0.5462], ["Si", 0.4992, 0.3347, 0.5465], ["Si", 0.6662, 0.6681, 0.5463], ["Si", 0.8339, 0.0009, 0.546], ["Si", 0.6666, 0.1676, 0.5457], ["Si", 0.833, 0.5009, 0.5456], ["Si", 0.0002, 0.8346, 0.5462], ["Si", 0.0008, 0.3346, 0.5457], ["C", 0.1667, 0.5, 0.532], ["C", 0.3333, 0.8333, 0.532], ["C", 0.1667, 1.0, 0.532], ["C", 0.3333, 0.3333, 0.532], ["C", 0.5, 0.6667, 0.532], ["C", 0.5, 0.1667, 0.532], ["C", 0.6667, 0.5, 0.532], ["C", 0.8333, 0.8333, 0.532], ["C", 0.6667, 1.0, 0.532], ["C", 0.8333, 0.3333, 0.532], ["C", 0.0, 0.6667, 0.532], ["C", 0.0, 0.1667, 0.532], ["Si", 0.1667, 0.5, 0.4905], ["Si", 0.3333, 0.8333, 0.4905], ["Si", 0.1667, 1.0, 0.4905], ["Si", 0.3333, 0.3333, 0.4905], ["Si", 0.5, 0.6667, 0.4905], ["Si", 0.5, 0.1667, 0.4905], ["Si", 0.6667, 0.5, 0.4905], ["Si", 0.8333, 0.8333, 0.4905], ["Si", 0.6667, 1.0, 0.4905], ["Si", 0.8333, 0.3333, 0.4905], ["Si", 0.0, 0.6667, 0.4905], ["Si", 0.0, 0.1667, 0.4905], ["C", 0.1667, 0.6667, 0.4767], ["C", 0.3333, 0.0, 0.4767], ["C", 0.1667, 0.1667, 0.4767], ["C", 0.3333, 0.5, 0.4767], ["C", 0.5, 0.8333, 0.4767], ["C", 0.5, 0.3333, 0.4767], ["C", 0.6667, 0.6667, 0.4767], ["C", 0.8333, 0.0, 0.4767], ["C", 0.6667, 0.1667, 0.4767], ["C", 0.8333, 0.5, 0.4767], ["C", 0.0, 0.8333, 0.4767], ["C", 0.0, 0.3333, 0.4767], ["Si", 0.1667, 0.6667, 0.4353], ["Si", 0.3333, 0.0, 0.4353], ["Si", 0.1667, 0.1667, 0.4353], ["Si", 0.3333, 0.5, 0.4353], ["Si", 0.5, 0.8333, 0.4353], ["Si", 0.5, 0.3333, 0.4353], ["Si", 0.6667, 0.6667, 0.4353], ["Si", 0.8333, 0.0, 0.4353], ["Si", 0.6667, 0.1667, 0.4353], ["Si", 0.8333, 0.5, 0.4353], ["Si", 0.0, 0.8333, 0.4353], ["Si", 0.0, 0.3333, 0.4353], ["C", 1.0, 0.5, 0.4216], ["C", 0.1667, 0.8333, 0.4216], ["C", 0.0, 0.0, 0.4216], ["C", 0.1667, 0.3333, 0.4216], ["C", 0.3333, 0.6667, 0.4216], ["C", 0.3333, 0.1667, 0.4216], ["C", 0.5, 0.5, 0.4216], ["C", 0.6667, 0.8333, 0.4216], ["C", 0.5, 1.0, 0.4216], ["C", 0.6667, 0.3333, 0.4216], ["C", 0.8333, 0.6667, 0.4216], ["C", 0.8333, 0.1667, 0.4216], ["Si", 1.0, 0.5, 0.3801], ["Si", 0.1667, 0.8333, 0.3801], ["Si", 0.0, 0.0, 0.3801], ["Si", 0.1667, 0.3333, 0.3801], ["Si", 0.3333, 0.6667, 0.3801], ["Si", 0.3333, 0.1667, 0.3801], ["Si", 0.5, 0.5, 0.3801], ["Si", 0.6667, 0.8333, 0.3801], ["Si", 0.5, 1.0, 0.3801], ["Si", 0.6667, 0.3333, 0.3801], ["Si", 0.8333, 0.6667, 0.3801], ["Si", 0.8333, 0.1667, 0.3801], ["C", 0.1667, 0.6667, 0.3663], ["C", 0.3333, 0.0, 0.3663], ["C", 0.1667, 0.1667, 0.3663], ["C", 0.3333, 0.5, 0.3663], ["C", 0.5, 0.8333, 0.3663], ["C", 0.5, 0.3333, 0.3663], ["C", 0.6667, 0.6667, 0.3663], ["C", 0.8333, 0.0, 0.3663], ["C", 0.6667, 0.1667, 0.3663], ["C", 0.8333, 0.5, 0.3663], ["C", 0.0, 0.8333, 0.3663], ["C", 0.0, 0.3333, 0.3663], ["H", 0.1667, 0.6667, 0.3428], ["H", 0.3333, 0.0, 0.3428], ["H", 0.1667, 0.1667, 0.3428], ["H", 0.3333, 0.5, 0.3428], ["H", 0.5, 0.8333, 0.3428], ["H", 0.5, 0.3333, 0.3428], ["H", 0.6667, 0.6667, 0.3428], ["H", 0.8333, 0.0, 0.3428], ["H", 0.6667, 0.1667, 0.3428], ["H", 0.8333, 0.5, 0.3428], ["H", 0.0, 0.8333, 0.3428], ["H", 0.0, 0.3333, 0.3428], ["Si", 0.9974, 0.5025, 0.0002], ["Si", 0.1674, 0.8323, 0.0015], ["Si", 0.9998, 0.0026, 0.9995], ["Si", 0.1668, 0.3283, 0.9974], ["Si", 0.3331, 0.66, 0.9994], ["Si", 0.3286, 0.16, 0.9998], ["Si", 0.5034, 0.4969, 0.0001], ["Si", 0.6619, 0.8264, 0.0005], ["Si", 0.4976, 0.9955, 0.9985], ["Si", 0.6656, 0.3334, 0.0031], ["Si", 0.835, 0.6699, 0.0005], ["Si", 0.8306, 0.1658, 0.0003], ["C", 0.1667, 0.6639, 0.0137], ["C", 0.3337, 0.9982, 0.014], ["C", 0.1651, 0.1652, 0.0136], ["C", 0.3331, 0.4943, 0.0128], ["C", 0.4976, 0.8294, 0.0136], ["C", 0.4959, 0.3286, 0.0141], ["C", 0.6665, 0.664, 0.0143], ["C", 0.8305, 0.9983, 0.013], ["C", 0.6649, 0.1639, 0.0138], ["C", 0.8332, 0.5023, 0.0148], ["C", 0.001, 0.8361, 0.0137], ["C", 0.0003, 0.3333, 0.0119], ["Si", 0.1669, 0.6661, 0.0552], ["Si", 0.3337, 0.9999, 0.0552], ["Si", 0.1665, 0.1667, 0.055], ["Si", 0.3331, 0.4988, 0.0547], ["Si", 0.4993, 0.8326, 0.0549], ["Si", 0.4986, 0.3324, 0.0555], ["Si", 0.6664, 0.666, 0.0555], ["Si", 0.8328, 0.9998, 0.055], ["Si", 0.6661, 0.1655, 0.0553], ["Si", 0.8337, 0.501, 0.0558], ["Si", 0.0003, 0.8343, 0.0553], ["Si", 0.0005, 0.3335, 0.0546], ["C", 0.1667, 0.5, 0.0689], ["C", 0.3333, 0.8333, 0.0689], ["C", 0.1667, 1.0, 0.0689], ["C", 0.3333, 0.3333, 0.0689], ["C", 0.5, 0.6667, 0.0689], ["C", 0.5, 0.1667, 0.0689], ["C", 0.6667, 0.5, 0.0689], ["C", 0.8333, 0.8333, 0.0689], ["C", 0.6667, 1.0, 0.0689], ["C", 0.8333, 0.3333, 0.0689], ["C", 0.0, 0.6667, 0.0689], ["C", 0.0, 0.1667, 0.0689], ["Si", 0.1667, 0.5, 0.1104], ["Si", 0.3333, 0.8333, 0.1104], ["Si", 0.1667, 1.0, 0.1104], ["Si", 0.3333, 0.3333, 0.1104], ["Si", 0.5, 0.6667, 0.1104], ["Si", 0.5, 0.1667, 0.1104], ["Si", 0.6667, 0.5, 0.1104], ["Si", 0.8333, 0.8333, 0.1104], ["Si", 0.6667, 1.0, 0.1104], ["Si", 0.8333, 0.3333, 0.1104], ["Si", 0.0, 0.6667, 0.1104], ["Si", 0.0, 0.1667, 0.1104], ["C", 0.1667, 0.6667, 0.1243], ["C", 0.3333, 0.0, 0.1243], ["C", 0.1667, 0.1667, 0.1243], ["C", 0.3333, 0.5, 0.1243], ["C", 0.5, 0.8333, 0.1243], ["C", 0.5, 0.3333, 0.1243], ["C", 0.6667, 0.6667, 0.1243], ["C", 0.8333, 0.0, 0.1243], ["C", 0.6667, 0.1667, 0.1243], ["C", 0.8333, 0.5, 0.1243], ["C", 0.0, 0.8333, 0.1243], ["C", 0.0, 0.3333, 0.1243], ["Si", 0.1667, 0.6667, 0.1657], ["Si", 0.3333, 0.0, 0.1657], ["Si", 0.1667, 0.1667, 0.1657], ["Si", 0.3333, 0.5, 0.1657], ["Si", 0.5, 0.8333, 0.1657], ["Si", 0.5, 0.3333, 0.1657], ["Si", 0.6667, 0.6667, 0.1657], ["Si", 0.8333, 0.0, 0.1657], ["Si", 0.6667, 0.1667, 0.1657], ["Si", 0.8333, 0.5, 0.1657], ["Si", 0.0, 0.8333, 0.1657], ["Si", 0.0, 0.3333, 0.1657], ["C", 1.0, 0.5, 0.1793], ["C", 0.1667, 0.8333, 0.1793], ["C", 0.0, 0.0, 0.1793], ["C", 0.1667, 0.3333, 0.1793], ["C", 0.3333, 0.6667, 0.1793], ["C", 0.3333, 0.1667, 0.1793], ["C", 0.5, 0.5, 0.1793], ["C", 0.6667, 0.8333, 0.1793], ["C", 0.5, 1.0, 0.1793], ["C", 0.6667, 0.3333, 0.1793], ["C", 0.8333, 0.6667, 0.1793], ["C", 0.8333, 0.1667, 0.1793], ["Si", 1.0, 0.5, 0.2209], ["Si", 0.1667, 0.8333, 0.2209], ["Si", 0.0, 0.0, 0.2209], ["Si", 0.1667, 0.3333, 0.2209], ["Si", 0.3333, 0.6667, 0.2209], ["Si", 0.3333, 0.1667, 0.2209], ["Si", 0.5, 0.5, 0.2209], ["Si", 0.6667, 0.8333, 0.2209], ["Si", 0.5, 1.0, 0.2209], ["Si", 0.6667, 0.3333, 0.2209], ["Si", 0.8333, 0.6667, 0.2209], ["Si", 0.8333, 0.1667, 0.2209], ["C", 0.1667, 0.6667, 0.2347], ["C", 0.3333, 0.0, 0.2347], ["C", 0.1667, 0.1667, 0.2347], ["C", 0.3333, 0.5, 0.2347], ["C", 0.5, 0.8333, 0.2347], ["C", 0.5, 0.3333, 0.2347], ["C", 0.6667, 0.6667, 0.2347], ["C", 0.8333, 0.0, 0.2347], ["C", 0.6667, 0.1667, 0.2347], ["C", 0.8333, 0.5, 0.2347], ["C", 0.0, 0.8333, 0.2347], ["C", 0.0, 0.3333, 0.2347], ["H", 0.1667, 0.6667, 0.2582], ["H", 0.3333, 0.0, 0.2582], ["H", 0.1667, 0.1667, 0.2582], ["H", 0.3333, 0.5, 0.2582], ["H", 0.5, 0.8333, 0.2582], ["H", 0.5, 0.3333, 0.2582], ["H", 0.6667, 0.6667, 0.2582], ["H", 0.8333, 0.0, 0.2582], ["H", 0.6667, 0.1667, 0.2582], ["H", 0.8333, 0.5, 0.2582], ["H", 0.0, 0.8333, 0.2582], ["H", 0.0, 0.3333, 0.2582], ["O", 0.1894, 0.4273, 0.8688], ["Hf", 0.1608, 0.1323, 0.93], ["Mg", 0.6258, 0.2974, 0.7867], ["O", 0.6431, 0.8743, 0.7471], ["Mg", 0.3464, 0.4855, 0.9417], ["O", 0.4827, 0.0519, 0.8283], ["O", 0.5185, 0.4972, 0.9638], ["Hf", 0.1253, 0.2314, 0.8489], ["O", 0.6877, 0.8743, 0.6395], ["O", 0.7009, 0.0594, 0.6923], ["O", 0.8488, 0.9041, 0.6956], ["O", 0.8469, 0.3732, 0.6951], ["Hf", 0.1358, 0.6446, 0.7704], ["O", 0.1671, 0.8229, 0.9657], ["Mg", 0.0778, 0.7724, 0.8394], ["O", 0.9584, 0.5658, 0.8564], ["O", 0.3339, 0.2714, 0.7448], ["Hf", 0.6932, 0.1006, 0.8291], ["Mg", 0.3714, 0.8407, 0.8191], ["O", 0.9993, 0.5158, 0.6351], ["O", 0.3832, 0.7268, 0.7739], ["O", 0.8262, 0.1685, 0.9625], ["Hf", 0.0102, 0.9487, 0.789], ["Mg", 0.9364, 0.9086, 0.8841], ["O", 0.1729, 0.788, 0.802], ["O", 0.5152, 0.5769, 0.8129], ["Mg", 0.0881, 0.8238, 0.7242], ["Hf", 0.9809, 0.2764, 0.7828], ["O", 0.6649, 0.3364, 0.6363], ["O", 0.5333, 0.258, 0.6961], ["O", 0.2087, 0.0328, 0.7015], ["Hf", 0.8194, 0.3338, 0.9411], ["O", 0.014, 0.1961, 0.6972], ["O", 0.4918, 0.0401, 0.7367], ["O", 0.6036, 0.8863, 0.8164], ["O", 0.8197, 0.6191, 0.9114], ["Mg", 0.1606, 0.9861, 0.6601], ["O", 0.4417, 0.2644, 0.7981], ["O", 0.2491, 0.749, 0.855], ["O", 0.6501, 0.3018, 0.9145], ["O", 0.1742, 0.8401, 0.6369], ["Hf", 0.8535, 0.0488, 0.6659], ["O", 0.0832, 0.9156, 0.9157], ["O", 0.7063, 0.591, 0.7095], ["O", 0.819, 0.6662, 0.6367], ["O", 0.2366, 0.7693, 0.7326], ["O", 0.1281, 0.033, 0.8255], ["Hf", 0.1328, 0.575, 0.878], ["Hf", 0.5848, 0.7526, 0.783], ["O", 0.0097, 0.7446, 0.6859], ["Hf", 0.5187, 0.4161, 0.7192], ["O", 0.9362, 0.4317, 0.9059], ["O", 0.3242, 0.2702, 0.8538], ["Hf", 0.6756, 0.2146, 0.7189], ["Mg", 0.4947, 0.188, 0.656], ["Mg", 0.423, 0.4314, 0.8805], ["O", 0.1777, 0.6967, 0.9153], ["O", 0.9701, 0.6499, 0.7526], ["Mg", 0.3335, 0.8135, 0.9446], ["Mg", 0.1204, 0.6702, 0.6616], ["O", 0.3208, 0.1535, 0.9637], ["Hf", 0.3752, 0.3892, 0.7843], ["Hf", 0.4448, 0.8315, 0.73], ["O", 0.4939, 0.5919, 0.9105], ["Mg", 0.3243, 0.0766, 0.7384], ["O", 0.9525, 0.0752, 0.7686], ["Hf", 0.0226, 0.3789, 0.7119], ["Hf", 0.7643, 0.4368, 0.8819], ["O", 0.975, 0.5059, 0.964], ["Hf", 0.8218, 0.7204, 0.6778], ["Mg", 0.5115, 0.8634, 0.6576], ["O", 0.1835, 0.3642, 0.6378], ["O", 0.5029, 0.0199, 0.638], ["Mg", 0.8728, 0.4272, 0.8231], ["O", 0.1375, 0.9595, 0.7587], ["O", 0.7435, 0.2814, 0.8539], ["O", 0.8512, 0.2259, 0.742], ["O", 0.9961, 0.0057, 0.6396], ["O", 0.6673, 0.8171, 0.9646], ["O", 0.1735, 0.3189, 0.9611], ["Hf", 0.7152, 0.6258, 0.8286], ["O", 0.0355, 0.4751, 0.8], ["O", 0.7946, 0.7665, 0.7888], ["Mg", 0.8139, 0.9926, 0.9454], ["O", 0.629, 0.497, 0.864], ["O", 0.7533, 0.4972, 0.8041], ["O", 0.4898, 0.9836, 0.9633], ["O", 0.845, 0.6854, 0.9645], ["O", 0.8456, 0.19, 0.6365], ["O", 0.7833, 0.87, 0.9121], ["Mg", 0.8379, 0.359, 0.6533], ["Mg", 0.3495, 0.1326, 0.8303], ["O", 0.9188, 0.1631, 0.8283], ["O", 0.1572, 0.5304, 0.685], ["O", 0.491, 0.5287, 0.6387], ["O", 0.1786, 0.313, 0.8024], ["O", 0.668, 0.3393, 0.9674], ["O", 0.12, 0.4386, 0.7508], ["O", 0.3332, 0.6487, 0.9636], ["O", 0.8934, 0.7853, 0.8484], ["O", 0.6533, 0.3616, 0.7466], ["O", 0.9988, 0.0216, 0.9633], ["Hf", 0.6788, 0.68, 0.9316], ["O", 0.0578, 0.1265, 0.8906], ["Mg", 0.7691, 0.5838, 0.7593], ["Mg", 0.8295, 0.0238, 0.7309], ["Mg", 0.1997, 0.207, 0.7079], ["O", 0.7641, 0.2349, 0.7958], ["O", 0.3522, 0.4047, 0.6954], ["O", 0.3192, 0.1567, 0.638], ["Mg", 0.4978, 0.2999, 0.9419], ["Hf", 0.3279, 0.523, 0.664], ["O", 0.3443, 0.3035, 0.9171], ["Hf", 0.0169, 0.7216, 0.9334], ["O", 0.5374, 0.5485, 0.7572], ["O", 0.4468, 0.7398, 0.6921], ["O", 0.3381, 0.6896, 0.637]]}, "structure_after_r2scan": {"lattice_angstrom": [[9.228, 5.328, 0.0], [-9.228, 5.328, 0.0], [0.0, 0.0, 45.602]], "sites_fractional": [["Si", 0.0004, 0.505, 0.5996], ["Si", 0.1683, 0.8356, 0.6011], ["Si", 0.0007, 0.003, 0.6015], ["Si", 0.1693, 0.34, 0.6018], ["Si", 0.3327, 0.6707, 0.6007], ["Si", 0.3298, 0.1676, 0.6016], ["Si", 0.4993, 0.507, 0.6024], ["Si", 0.6706, 0.8402, 0.6017], ["Si", 0.4997, 0.005, 0.6016], ["Si", 0.6656, 0.3373, 0.6004], ["Si", 0.8315, 0.6682, 0.601], ["Si", 0.8358, 0.1722, 0.5999], ["C", 0.1678, 0.6704, 0.5867], ["C", 0.3336, 0.0031, 0.5871], ["C", 0.1655, 0.1701, 0.588], ["C", 0.3341, 0.5049, 0.5871], ["C", 0.5018, 0.8377, 0.5883], ["C", 0.4977, 0.3373, 0.5884], ["C", 0.6666, 0.6716, 0.5879], ["C", 0.8355, 0.0042, 0.5874], ["C", 0.6672, 0.1698, 0.5871], ["C", 0.8321, 0.5029, 0.5866], ["C", 0.0003, 0.836, 0.5879], ["C", 0.0019, 0.3375, 0.587], ["Si", 0.167, 0.6673, 0.5456], ["Si", 0.3334, 0.0005, 0.546], ["Si", 0.1664, 0.1672, 0.5462], ["Si", 0.3334, 0.5007, 0.546], ["Si", 0.5004, 0.8339, 0.5462], ["Si", 0.4992, 0.3341, 0.5464], ["Si", 0.6662, 0.6674, 0.5462], ["Si", 0.8338, 0.0004, 0.5458], ["Si", 0.6665, 0.1669, 0.5458], ["Si", 0.8328, 0.5004, 0.5456], ["Si", 0.0001, 0.8338, 0.5462], ["Si", 0.0006, 0.3339, 0.5457], ["C", 0.1667, 0.5, 0.532], ["C", 0.3333, 0.8333, 0.532], ["C", 0.1667, 1.0, 0.532], ["C", 0.3333, 0.3333, 0.532], ["C", 0.5, 0.6667, 0.532], ["C", 0.5, 0.1667, 0.532], ["C", 0.6667, 0.5, 0.532], ["C", 0.8333, 0.8333, 0.532], ["C", 0.6667, 1.0, 0.532], ["C", 0.8333, 0.3333, 0.532], ["C", 0.0, 0.6667, 0.532], ["C", 0.0, 0.1667, 0.532], ["Si", 0.1667, 0.5, 0.4905], ["Si", 0.3333, 0.8333, 0.4905], ["Si", 0.1667, 1.0, 0.4905], ["Si", 0.3333, 0.3333, 0.4905], ["Si", 0.5, 0.6667, 0.4905], ["Si", 0.5, 0.1667, 0.4905], ["Si", 0.6667, 0.5, 0.4905], ["Si", 0.8333, 0.8333, 0.4905], ["Si", 0.6667, 1.0, 0.4905], ["Si", 0.8333, 0.3333, 0.4905], ["Si", 0.0, 0.6667, 0.4905], ["Si", 0.0, 0.1667, 0.4905], ["C", 0.1667, 0.6667, 0.4767], ["C", 0.3333, 0.0, 0.4767], ["C", 0.1667, 0.1667, 0.4767], ["C", 0.3333, 0.5, 0.4767], ["C", 0.5, 0.8333, 0.4767], ["C", 0.5, 0.3333, 0.4767], ["C", 0.6667, 0.6667, 0.4767], ["C", 0.8333, 0.0, 0.4767], ["C", 0.6667, 0.1667, 0.4767], ["C", 0.8333, 0.5, 0.4767], ["C", 0.0, 0.8333, 0.4767], ["C", 0.0, 0.3333, 0.4767], ["Si", 0.1667, 0.6667, 0.4353], ["Si", 0.3333, 0.0, 0.4353], ["Si", 0.1667, 0.1667, 0.4353], ["Si", 0.3333, 0.5, 0.4353], ["Si", 0.5, 0.8333, 0.4353], ["Si", 0.5, 0.3333, 0.4353], ["Si", 0.6667, 0.6667, 0.4353], ["Si", 0.8333, 0.0, 0.4353], ["Si", 0.6667, 0.1667, 0.4353], ["Si", 0.8333, 0.5, 0.4353], ["Si", 0.0, 0.8333, 0.4353], ["Si", 0.0, 0.3333, 0.4353], ["C", 1.0, 0.5, 0.4216], ["C", 0.1667, 0.8333, 0.4216], ["C", 0.0, 0.0, 0.4216], ["C", 0.1667, 0.3333, 0.4216], ["C", 0.3333, 0.6667, 0.4216], ["C", 0.3333, 0.1667, 0.4216], ["C", 0.5, 0.5, 0.4216], ["C", 0.6667, 0.8333, 0.4216], ["C", 0.5, 1.0, 0.4216], ["C", 0.6667, 0.3333, 0.4216], ["C", 0.8333, 0.6667, 0.4216], ["C", 0.8333, 0.1667, 0.4216], ["Si", 1.0, 0.5, 0.3801], ["Si", 0.1667, 0.8333, 0.3801], ["Si", 0.0, 0.0, 0.3801], ["Si", 0.1667, 0.3333, 0.3801], ["Si", 0.3333, 0.6667, 0.3801], ["Si", 0.3333, 0.1667, 0.3801], ["Si", 0.5, 0.5, 0.3801], ["Si", 0.6667, 0.8333, 0.3801], ["Si", 0.5, 1.0, 0.3801], ["Si", 0.6667, 0.3333, 0.3801], ["Si", 0.8333, 0.6667, 0.3801], ["Si", 0.8333, 0.1667, 0.3801], ["C", 0.1667, 0.6667, 0.3663], ["C", 0.3333, 0.0, 0.3663], ["C", 0.1667, 0.1667, 0.3663], ["C", 0.3333, 0.5, 0.3663], ["C", 0.5, 0.8333, 0.3663], ["C", 0.5, 0.3333, 0.3663], ["C", 0.6667, 0.6667, 0.3663], ["C", 0.8333, 0.0, 0.3663], ["C", 0.6667, 0.1667, 0.3663], ["C", 0.8333, 0.5, 0.3663], ["C", 0.0, 0.8333, 0.3663], ["C", 0.0, 0.3333, 0.3663], ["H", 0.1667, 0.6667, 0.3428], ["H", 0.3333, 0.0, 0.3428], ["H", 0.1667, 0.1667, 0.3428], ["H", 0.3333, 0.5, 0.3428], ["H", 0.5, 0.8333, 0.3428], ["H", 0.5, 0.3333, 0.3428], ["H", 0.6667, 0.6667, 0.3428], ["H", 0.8333, 0.0, 0.3428], ["H", 0.6667, 0.1667, 0.3428], ["H", 0.8333, 0.5, 0.3428], ["H", 0.0, 0.8333, 0.3428], ["H", 0.0, 0.3333, 0.3428], ["Si", 0.9975, 0.4999, 0.0001], ["Si", 0.1675, 0.8301, 0.0015], ["Si", 0.0001, 0.9996, 0.9995], ["Si", 0.1674, 0.326, 0.9971], ["Si", 0.3336, 0.6578, 0.9991], ["Si", 0.3285, 0.157, 0.9999], ["Si", 0.504, 0.4948, 0.9999], ["Si", 0.662, 0.8235, 0.0], ["Si", 0.4974, 0.9933, 0.9982], ["Si", 0.6659, 0.3312, 0.0028], ["Si", 0.8348, 0.6674, 0.0007], ["Si", 0.8306, 0.1622, 0.0001], ["C", 0.1671, 0.6618, 0.0135], ["C", 0.3338, 0.9958, 0.0141], ["C", 0.1653, 0.1631, 0.0135], ["C", 0.3335, 0.4924, 0.0126], ["C", 0.4982, 0.8276, 0.0132], ["C", 0.4964, 0.3264, 0.0139], ["C", 0.6666, 0.662, 0.0143], ["C", 0.8305, 0.9954, 0.0128], ["C", 0.6653, 0.1619, 0.0135], ["C", 0.8332, 0.4999, 0.0147], ["C", 0.0012, 0.8337, 0.0138], ["C", 0.0004, 0.3308, 0.0116], ["Si", 0.1669, 0.6656, 0.0551], ["Si", 0.3337, 0.9994, 0.0552], ["Si", 0.1665, 0.1663, 0.0549], ["Si", 0.3331, 0.4983, 0.0546], ["Si", 0.4994, 0.8323, 0.0547], ["Si", 0.4986, 0.332, 0.0553], ["Si", 0.6663, 0.6657, 0.0554], ["Si", 0.8326, 0.9992, 0.0549], ["Si", 0.666, 0.165, 0.0551], ["Si", 0.8336, 0.5006, 0.0557], ["Si", 0.0003, 0.834, 0.0552], ["Si", 0.0006, 0.3331, 0.0545], ["C", 0.1667, 0.5, 0.0689], ["C", 0.3333, 0.8333, 0.0689], ["C", 0.1667, 1.0, 0.0689], ["C", 0.3333, 0.3333, 0.0689], ["C", 0.5, 0.6667, 0.0689], ["C", 0.5, 0.1667, 0.0689], ["C", 0.6667, 0.5, 0.0689], ["C", 0.8333, 0.8333, 0.0689], ["C", 0.6667, 1.0, 0.0689], ["C", 0.8333, 0.3333, 0.0689], ["C", 0.0, 0.6667, 0.0689], ["C", 0.0, 0.1667, 0.0689], ["Si", 0.1667, 0.5, 0.1104], ["Si", 0.3333, 0.8333, 0.1104], ["Si", 0.1667, 1.0, 0.1104], ["Si", 0.3333, 0.3333, 0.1104], ["Si", 0.5, 0.6667, 0.1104], ["Si", 0.5, 0.1667, 0.1104], ["Si", 0.6667, 0.5, 0.1104], ["Si", 0.8333, 0.8333, 0.1104], ["Si", 0.6667, 1.0, 0.1104], ["Si", 0.8333, 0.3333, 0.1104], ["Si", 0.0, 0.6667, 0.1104], ["Si", 0.0, 0.1667, 0.1104], ["C", 0.1667, 0.6667, 0.1243], ["C", 0.3333, 0.0, 0.1243], ["C", 0.1667, 0.1667, 0.1243], ["C", 0.3333, 0.5, 0.1243], ["C", 0.5, 0.8333, 0.1243], ["C", 0.5, 0.3333, 0.1243], ["C", 0.6667, 0.6667, 0.1243], ["C", 0.8333, 0.0, 0.1243], ["C", 0.6667, 0.1667, 0.1243], ["C", 0.8333, 0.5, 0.1243], ["C", 0.0, 0.8333, 0.1243], ["C", 0.0, 0.3333, 0.1243], ["Si", 0.1667, 0.6667, 0.1657], ["Si", 0.3333, 0.0, 0.1657], ["Si", 0.1667, 0.1667, 0.1657], ["Si", 0.3333, 0.5, 0.1657], ["Si", 0.5, 0.8333, 0.1657], ["Si", 0.5, 0.3333, 0.1657], ["Si", 0.6667, 0.6667, 0.1657], ["Si", 0.8333, 0.0, 0.1657], ["Si", 0.6667, 0.1667, 0.1657], ["Si", 0.8333, 0.5, 0.1657], ["Si", 0.0, 0.8333, 0.1657], ["Si", 0.0, 0.3333, 0.1657], ["C", 1.0, 0.5, 0.1793], ["C", 0.1667, 0.8333, 0.1793], ["C", 0.0, 0.0, 0.1793], ["C", 0.1667, 0.3333, 0.1793], ["C", 0.3333, 0.6667, 0.1793], ["C", 0.3333, 0.1667, 0.1793], ["C", 0.5, 0.5, 0.1793], ["C", 0.6667, 0.8333, 0.1793], ["C", 0.5, 1.0, 0.1793], ["C", 0.6667, 0.3333, 0.1793], ["C", 0.8333, 0.6667, 0.1793], ["C", 0.8333, 0.1667, 0.1793], ["Si", 1.0, 0.5, 0.2209], ["Si", 0.1667, 0.8333, 0.2209], ["Si", 0.0, 0.0, 0.2209], ["Si", 0.1667, 0.3333, 0.2209], ["Si", 0.3333, 0.6667, 0.2209], ["Si", 0.3333, 0.1667, 0.2209], ["Si", 0.5, 0.5, 0.2209], ["Si", 0.6667, 0.8333, 0.2209], ["Si", 0.5, 1.0, 0.2209], ["Si", 0.6667, 0.3333, 0.2209], ["Si", 0.8333, 0.6667, 0.2209], ["Si", 0.8333, 0.1667, 0.2209], ["C", 0.1667, 0.6667, 0.2347], ["C", 0.3333, 0.0, 0.2347], ["C", 0.1667, 0.1667, 0.2347], ["C", 0.3333, 0.5, 0.2347], ["C", 0.5, 0.8333, 0.2347], ["C", 0.5, 0.3333, 0.2347], ["C", 0.6667, 0.6667, 0.2347], ["C", 0.8333, 0.0, 0.2347], ["C", 0.6667, 0.1667, 0.2347], ["C", 0.8333, 0.5, 0.2347], ["C", 0.0, 0.8333, 0.2347], ["C", 0.0, 0.3333, 0.2347], ["H", 0.1667, 0.6667, 0.2582], ["H", 0.3333, 0.0, 0.2582], ["H", 0.1667, 0.1667, 0.2582], ["H", 0.3333, 0.5, 0.2582], ["H", 0.5, 0.8333, 0.2582], ["H", 0.5, 0.3333, 0.2582], ["H", 0.6667, 0.6667, 0.2582], ["H", 0.8333, 0.0, 0.2582], ["H", 0.6667, 0.1667, 0.2582], ["H", 0.8333, 0.5, 0.2582], ["H", 0.0, 0.8333, 0.2582], ["H", 0.0, 0.3333, 0.2582], ["O", 0.1888, 0.4225, 0.8684], ["Hf", 0.1608, 0.1245, 0.9304], ["Mg", 0.6225, 0.265, 0.7879], ["O", 0.6471, 0.8506, 0.7466], ["Mg", 0.3493, 0.482, 0.9417], ["O", 0.4912, 0.0376, 0.8299], ["O", 0.5192, 0.4938, 0.9636], ["Hf", 0.1236, 0.2297, 0.8506], ["O", 0.6843, 0.8654, 0.6384], ["O", 0.689, 0.0279, 0.6919], ["O", 0.8489, 0.8831, 0.6939], ["O", 0.8384, 0.3431, 0.6946], ["Hf", 0.1485, 0.6108, 0.7703], ["O", 0.1668, 0.8204, 0.9657], ["Mg", 0.0898, 0.7676, 0.8374], ["O", 0.9602, 0.5525, 0.8557], ["O", 0.3296, 0.2422, 0.7455], ["Hf", 0.6984, 0.0758, 0.8299], ["Mg", 0.3812, 0.8255, 0.823], ["O", 0.9967, 0.5076, 0.635], ["O", 0.3841, 0.6758, 0.7682], ["O", 0.8266, 0.1611, 0.9623], ["Hf", 0.0056, 0.9232, 0.789], ["Mg", 0.937, 0.8977, 0.8835], ["O", 0.1946, 0.7521, 0.8016], ["O", 0.5158, 0.5523, 0.8131], ["Mg", 0.0776, 0.7756, 0.7253], ["Hf", 0.9788, 0.2484, 0.7814], ["O", 0.6646, 0.3304, 0.6362], ["O", 0.5314, 0.234, 0.6962], ["O", 0.2054, 0.0153, 0.7007], ["Hf", 0.8216, 0.3271, 0.9417], ["O", 0.0101, 0.1773, 0.6965], ["O", 0.4854, 0.0107, 0.7364], ["O", 0.5939, 0.8594, 0.8146], ["O", 0.8171, 0.6001, 0.9119], ["Mg", 0.1614, 0.983, 0.659], ["O", 0.4402, 0.2391, 0.7992], ["O", 0.2518, 0.7451, 0.8576], ["O", 0.651, 0.2821, 0.9141], ["O", 0.1699, 0.832, 0.6368], ["Hf", 0.8494, 0.0306, 0.6646], ["O", 0.0828, 0.9082, 0.9154], ["O", 0.7034, 0.563, 0.7095], ["O", 0.8195, 0.663, 0.6365], ["O", 0.2395, 0.7437, 0.7323], ["O", 0.1368, 0.9747, 0.824], ["Hf", 0.1307, 0.5681, 0.879], ["Hf", 0.5845, 0.7233, 0.7815], ["O", 0.0042, 0.7108, 0.6864], ["Hf", 0.5164, 0.3893, 0.7199], ["O", 0.9385, 0.4155, 0.9059], ["O", 0.3133, 0.2465, 0.8538], ["Hf", 0.6687, 0.1852, 0.7189], ["Mg", 0.4943, 0.1787, 0.6554], ["Mg", 0.4293, 0.4109, 0.8804], ["O", 0.1719, 0.6869, 0.9162], ["O", 0.9721, 0.5996, 0.7523], ["Mg", 0.3316, 0.8097, 0.9449], ["Mg", 0.1289, 0.6592, 0.6606], ["O", 0.3197, 0.1471, 0.9638], ["Hf", 0.3735, 0.3615, 0.7848], ["Hf", 0.4475, 0.8048, 0.7291], ["O", 0.4972, 0.5768, 0.9095], ["Mg", 0.3116, 0.0408, 0.7378], ["O", 0.9558, 0.0524, 0.7673], ["Hf", 0.0169, 0.358, 0.7114], ["Hf", 0.7665, 0.4144, 0.8816], ["O", 0.9757, 0.5026, 0.9638], ["Hf", 0.8217, 0.6967, 0.6784], ["Mg", 0.5118, 0.8545, 0.6579], ["O", 0.1838, 0.3568, 0.6374], ["O", 0.5005, 0.01, 0.6378], ["Mg", 0.8792, 0.4073, 0.8229], ["O", 0.1199, 0.9147, 0.7581], ["O", 0.7546, 0.2618, 0.854], ["O", 0.8466, 0.1997, 0.7417], ["O", 0.9968, 0.0019, 0.6385], ["O", 0.6669, 0.811, 0.9641], ["O", 0.1762, 0.3152, 0.9607], ["Hf", 0.715, 0.6001, 0.8283], ["O", 0.0405, 0.4433, 0.8006], ["O", 0.7973, 0.7391, 0.7878], ["Mg", 0.8144, 0.9835, 0.9446], ["O", 0.6279, 0.468, 0.8632], ["O", 0.754, 0.4697, 0.8041], ["O", 0.4888, 0.9824, 0.9629], ["O", 0.8443, 0.6822, 0.9647], ["O", 0.844, 0.1788, 0.6366], ["O", 0.7824, 0.8573, 0.9115], ["Mg", 0.8371, 0.3489, 0.653], ["Mg", 0.3486, 0.1087, 0.8317], ["O", 0.9168, 0.1245, 0.83], ["O", 0.1527, 0.5089, 0.685], ["O", 0.4909, 0.522, 0.6382], ["O", 0.174, 0.2781, 0.803], ["O", 0.6694, 0.336, 0.967], ["O", 0.12, 0.4013, 0.7505], ["O", 0.3347, 0.6458, 0.9632], ["O", 0.8849, 0.7653, 0.8482], ["O", 0.6493, 0.3292, 0.7475], ["O", 0.9986, 0.0154, 0.9632], ["Hf", 0.6793, 0.6684, 0.9316], ["O", 0.0548, 0.119, 0.8912], ["Mg", 0.7726, 0.5467, 0.7599], ["Mg", 0.8298, 0.0007, 0.7296], ["Mg", 0.1969, 0.1889, 0.7087], ["O", 0.7659, 0.2054, 0.7962], ["O", 0.3547, 0.3852, 0.6954], ["O", 0.3202, 0.1522, 0.6374], ["Mg", 0.4981, 0.2842, 0.9416], ["Hf", 0.3301, 0.509, 0.6645], ["O", 0.3472, 0.287, 0.9162], ["Hf", 0.0145, 0.7154, 0.9343], ["O", 0.5399, 0.5178, 0.758], ["O", 0.446, 0.7161, 0.6907], ["O", 0.333, 0.6783, 0.6374]]}, "definitions": "The barrier for holes is the channel's valence edge less the insulator's, and that for electrons is the insulator's conduction edge less the channel's. By our own rule, the glass's valence edge passes over one filled level for every 20 anions, which in oxides usually puts it 0.2 to 0.7 eV under the highest, and with nitrogen can put it further. Its conduction edge passes over up to as many empty levels that are spread over fewer than ten atoms.", "run_times": ["r²SCAN and HSE06 on the channel's crystal (8 atoms): 8 s on 16 vCPUs (Intel Xeon).", "melt, quench and vibrations of the glass with PET-MAD, 6 runs (110 atoms): 1,648 to 2,528 s each on 4 vCPUs (AMD EPYC).", "r²SCAN relaxation of the glass in the DFT code, 6 runs (110 atoms): 123 to 495 s each on 16 vCPUs (AMD EPYC, Intel Xeon).", "levels of the glass in the DFT code, once with HSE06 and twice with dielectric-dependent PBE0, 6 runs (110 atoms): 381 to 506 s each on 16 vCPUs (AMD EPYC).", "melt and quench of the insulator on the channel with PET-MAD, 10 runs (285 atoms): 693 to 1,690 s each on 16 vCPUs (AMD EPYC, Intel Xeon).", "r²SCAN relaxation of the stack in the DFT code, 10 runs (381 atoms): 191 to 573 s each on 16 vCPUs (AMD EPYC, Intel Xeon)."]}